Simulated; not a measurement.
{"formula": "BaMgTe2O7", "space_group": "Ama2", "property": "point defect", "of": {"defect": "interstitial H"}, "method": {"name": "r²SCAN supercell at one k-point, searched from several starting structures in PBEsol, corrected for its size, and set against HSE06's band edges", "program": "VASP 6.6.1, with our DFT code for the band edges and the permittivity, and pydefect 0.10.1 for the correction"}, "notes": ["Charges from +1 to −1 were calculated, in a supercell of 88 atoms whose images lie 10.1 Å apart. There, at one mean-value k-point, away from Γ, VASP relaxed eleven defect structures with PBEsol, and then, with r²SCAN, the best at each charge that the defect held. A relaxation stops, often at its first step in the second functional, once it is predicted to gain under 4 meV more in the first or 8 meV in the second, and that gain is counted. One that runs out of steps may have up to 50 meV left. The size correction (after Kumagai and Oba) uses a static permittivity of 9.1 to 18.9 by axis.", "Only its likeliest places were calculated, so a lower one may have been missed. Only the nearest neighbours are listed, so longer bonds may be left out. HSE06 often makes so wide a gap too narrow, by a few tenths of an eV or, in the widest, by over 2 eV, so levels may lie further from one edge or both than is given, and one just inside the true gap may be missed. The edges' error also passes into the formation energies of charged states, and of those with a shallow or localised carrier.", "The remaining notes are on the crystal's structure and ground state.", "The gap in r²SCAN is typically 20 to 30% too narrow, by our tests."], "caution": "Some of these results are doubtful; see the notes after them.", "structure": {"cell": {"a": 5.579, "b": 15.279, "c": 7.324}, "sites": [["Ba", "4b", 0.25, 0.2088, 0], ["Mg", "4b", 0.25, 0.1175, 0.4856], ["Te", "4b", 0.25, 0.4221, 0.7383], ["Te", "4b", 0.25, 0.4263, 0.2553], ["O", "4a", 0, 0, 0.125], ["O", "4b", 0.25, 0.364, 0.4975], ["O", "4b", 0.25, 0.4857, 0.9641], ["O", "8c", 0.0057, 0.1439, 0.6879], ["O", "8c", 0.0061, 0.3444, 0.8089]], "relaxed_in": "r²SCAN", "starting_structure": "a measured one from the Crystallography Open Database"}, "values": {"host_band_gap_eV": 3.81, "stable_charges": null, "transition_levels": [{"charges": "+1/0", "above_valence_band_eV": null, "below_conduction_band_eV": null}, {"charges": "0/-1", "above_valence_band_eV": null, "below_conduction_band_eV": null}], "formation_energy_with_fermi_level_at_valence_band_top_eV": {"+1": -1.84, "0": null, "-1": 3.84}, "formation_energy_with_fermi_level_in_mid_gap_eV": null, "growth_for_these_energies": {"favours_the_defect": "most", "chemical_potentials_from_elements_at_0_K_eV": {"H": -0.91}, "in_equilibrium_with": ["solid Ba₃Te₄O₁₁ from the Materials Project", "solid Mg₃TeO₆ from the Materials Project", "solid Mg₂Te₃O₈ from the Materials Project", "solid BaTeO₃·H₂O from OQMD"]}, "unpaired_electrons": {"+1": 0, "0": 1, "-1": 0}}, "ground_state": {"method": "r²SCAN", "program": "our DFT code", "energy_above_hull_meV_per_atom": 0, "magnetic_order": "none"}, "notes_on_the_results": {"notes": ["Aligned by the mean electrostatic potential, HSE06's valence-band top lies 0.85 eV below r²SCAN's, and its conduction-band bottom 0.30 eV above r²SCAN's, whose gap is 2.66 eV with the supercell's settings. These values leave out spin–orbit coupling, which hardly changes the ground state's gap. Unless it is said below, a deep level stays put while those edges move, so its depth changes by that edge's shift.", "The charges' crossing (+1/−1) lies 2.84 eV above the valence-band top.", "At a charge of +1, it has 2 O at 1.12 to 1.34 Å. At a charge of −1, it has 1 O at 1.03 Å. At a charge of 0 the defect has the localised electron. 26% of its orbital is on one Te, with 55% in all on five O nearby. The Te's 6 bonds to O, of 1.87 to 2.00 Å, lengthen by between 0.02 and 0.30 Å. Another bond of 2.59 Å, between one O and one Te, shortens by 0.27 Å.", "From H₂ gas at 1000 K and 1 bar, whatever else that would form, H⁺ costs −2.05 eV with the Fermi level at the valence-band top.", "The following capture's numbers are only for information, and aren't settled, since the energy of one of its two charges isn't. At a charge of 0 the defect can capture a hole from the valence-band top, which frees 2.69 eV. The atoms then move, by 2.8 amu^½ Å in mass-weighted distance, and give 1.49 eV to phonons, so the emission peaks at 1.20 eV. Of that relaxation, 0.31 eV is the correction for the cell's size, mostly for the ions' polarisation beyond it. The motion and its forces are only those within the cell. By the forces that set off that motion, the phonons' mean energy is 58 meV, and so the Huang–Rhys factor is 25. That makes the band 0.69 eV wide at half its height in the cold, and 0.77 eV at 300 K. The two states' parabolas cross 0.24 eV up, which is the classical barrier to capture without light. Any error in HSE06's gap passes into these energies.", "In r²SCAN the lowest state at a charge of −1 came from the proton's own structure, and lies 0.56 eV below the best from the other starting structures. From +1 to that state the H stays bonded to O, and one Te–O bond lengthens from 1.99 to 2.51 Å.", "At a charge of 0 the electron is loosely trapped. In our tests such ones came out up to 1.1 eV deeper than in HSE06, so that charge's energy and levels aren't settled. That charge may be the lowest in mid-gap, so the energy there isn't settled.", "These numbers aren't settled, and are only for information. The charges that came out stable are +1, 0 and −1. With the Fermi level at the valence-band top, the formation energy came out at 0.84 eV at a charge of 0. A localised carrier's energy is from an orbital of the distorted cell without it, and moves with its band edge from r²SCAN to HSE06. Counted from the valence-band top, the runs put the level (+1/0) at 2.69 eV and the level (0/−1) at 3.00 eV. In mid-gap the formation energy came out at 0.06 eV.", "H₂ and O₂ are taken as no richer than at 1000 K and 1 bar, and all else is at 0 K. Steam and hydrogen's other gaseous compounds are counted only as solids at 0 K, so in a crystal that hydrogen reduces easily the true formation energy is higher. With the Fermi level less than 1.84 eV above the valence-band top its energy is below zero, so it would form until it had pushed the Fermi level back."], "on_the_method": {"known_error": "This sort of defect wasn't checked systematically, but donors' levels deeper than 0.1 eV were 0.4 eV from measured ones on average, and anion vacancies' 0.6 eV; formation energies were 0.5 eV off for Schottky and Frenkel pairs, nearly all in halides, and a like calculation of neutral oxygen vacancies was 0.8 eV off."}}, "run_times": {"this_property": ["Our DFT code, r²SCAN single point (22 atoms, 36 k-points): 17 s on 4 vCPUs (AMD EPYC).", "Our DFT code, HSE06 single point with band energies (22 atoms, 36 k-points, bands at 1 k-point): 2.0 min on 16 vCPUs (AMD EPYC).", "Our DFT code, r²SCAN single point with band energies (22 atoms, 64 k-points, bands at 4 k-points): 23 s on 4 vCPUs (AMD EPYC).", "Our DFT code, r²SCAN DFPT Γ-point phonons, permittivity and Born charges with their ground state (22 atoms, 48 k-points, further k-points of its own for the field's response): 2.4 min on 16 vCPUs (AMD EPYC).", "pydefect, finite-size charge corrections, 20 runs: 2 to 3 s each on 4 vCPUs (AMD EPYC), summing to 51 s.", "Its runs, timed or not, include those on the perfect crystal, and any on an element, but not those behind its hull of competing phases."]}}